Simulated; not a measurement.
{"material": "Ti₃SiC₂ on diamond(001)", "family": "contacts to diamond", "design": {"semiconductor": "diamond", "face": "(001)", "contact": "Ti3SiC2", "termination": null}, "name": "Ti₃SiC₂ on diamond(001)", "semiconductor": "diamond", "semiconductor_face": "(001)", "contact": "Ti3SiC2", "contact_structure": "MAX phase", "contact_space_group": "P6_3/mmc", "spin": "none, so any magnetic order is left out", "terminating_element": null, "segregated_element": null, "method": "Periodic cells of alternating semiconductor and contact, each with two interfaces and its own orientation of the contact, which takes the strain. The learned potential PET-MAD chose each cell's endings and arrangement. Our DFT code then relaxed all but the semiconductor's middle in r²SCAN (PAW, 480 eV). A barrier joins r²SCAN's Fermi level to the bulk's HSE06 band edges through the electrostatic potential in that middle, with spin–orbit coupling in the valence edge. It and the interface energy are means of the cell's two interfaces. The interface energy is against the bulk semiconductor and the strained contact, whose strain energy is the learned potential's, at the chemical potentials given, which are in the middle of any range that is left free, and against the pure element for any added atoms. That with no reservoir has each cell at the potentials that favour it least, of those that the two crystals allow. A relaxation has settled once its forces are under 0.12 eV/Å and the next step promises under 0.03 eV, or once they are under 0.35 eV/Å and two steps have gained under 0.03 eV.", "check_against_measurements": {"summary": "This method failed its comparison with measurements on such contacts. Against published hole barriers of 38 contacts on bare or terminated diamond, it was 0.62 eV off (root mean square), and 0.31 eV too high on average. The difference between two contacts or terminations was 0.66 eV off, which ties with the 0.67 eV of predicting none. Compounds and interface energies are unchecked. That comparison came before terminated faces were made to keep their order, and a rerun of most of those cases was no better. The calculated gap is 5.30 eV, against a measured 5.47 (as quoted by Baumann and Nemanich, Journal of Applied Physics 83, 2072, 1998). So these values are this method's, and aren't known to be a real contact's.", "properties": {}}, "notes": ["with one cell, the barrier is that of the arrangement found, and another search could give a different one", "every interface is clean and at 0 K; the search lets the outer 3 to 4 Å of each crystal mix, which for a reactive metal can take up most or all of the contact, as that may be only 11 Å thick", "the search is short and can miss the lowest arrangement, and the barriers have no image lowering or band bending", "the k-mesh is shifted to leave out the zone's centre, so states at a band's very edge aren't sampled; a negative barrier means that the Fermi level lies in the band, and its size is rough", "VASP supplied the band edges' small steps from the k-mesh to the true extrema, and the spin–orbit shift"], "electron_barrier_eV": 4.06, "hole_barrier_eV": 1.24, "hse06_band_gap_eV": 5.3, "interface_energy_J_per_m2": 0.32, "interface_energy_with_no_reservoir_J_per_m2": 3.39, "values_are": "means over the cells", "cells_without_a_result": 0, "barrier_standard_error_eV": 0.14, "barrier_standard_error_is": "from the 0.14 eV by which such a contact's cells usually scatter", "chemical_potentials_against_the_elements_eV": {"C": 0.0, "Ti": -0.97, "Si": -2.92}, "cells": [{"contact_face": "(0001)", "contact_strains_percent": [-1.5, -5.2], "area_angstrom2": 38.0, "formula": "C152Si5Ti30", "electron_barrier_eV": 4.06, "hole_barrier_eV": 1.24, "interface_energy_J_per_m2": 0.32, "k_mesh": [6, 4, 1], "largest_force_eV_per_angstrom": 0.263, "relaxation_settled": true, "thickest_mixed_layer_angstrom": 0.0, "contact_atoms": 55, "contact_atoms_over_3.6_angstrom_from_the_semiconductors": 35, "structure_from_the_learned_potential": {"lattice_angstrom": [[-5.035, 0.0, 0.0], [-2.518, -7.553, 0.0], [-1.255, -2.524, 35.881]], "species": ["Ti", "Ti", "Ti", "Ti", "Ti", "C", "C", "C", "C", "C", "Ti", "Ti", "Ti", "Ti", "Ti", "C", "C", "C", "C", "C", "C", "C", "C", "C", "C", "C", "C", "C", "C", "C", "C", "C", "C", "C", "C", "C", "C", "C", "C", "C", "C", "C", "C", "C", "C", "C", "C", "C", "C", "C", "C", "C", "C", "C", "C", "C", "C", "C", "C", "C", "C", "C", "C", "C", "C", "C", "C", "C", "C", "C", "C", "C", "C", "C", "C", "C", "C", "C", "C", "C", "C", "C", "C", "C", "C", "C", "C", "C", "C", "C", "C", "C", "C", "C", "C", "C", "C", "C", "C", "C", "C", "C", "C", "C", "C", "C", "C", "C", "C", "C", "C", "C", "C", "C", "C", "C", "C", "C", "C", "C", "C", "C", "C", "C", "C", "C", "C", "C", "C", "C", "C", "C", "C", "C", "C", "C", "C", "C", "C", "C", "C", "C", "C", "C", "C", "C", "C", "Ti", "Ti", "Ti", "Ti", "Ti", "C", "C", "C", "C", "C", "Ti", "Ti", "Ti", "Ti", "Ti", "C", "C", "C", "C", "C", "Ti", "Ti", "Ti", "Ti", "Ti", "Si", "Si", "Si", "Si", "Si", "Ti", "Ti", "Ti", "Ti", "Ti", "C", "C", "C", "C", "C"], "cartesian_positions_angstrom": [[-2.81, -5.795, -13.876], [-5.328, -4.271, -13.875], [-2.798, -2.753, -13.841], [-5.316, -7.312, -13.839], [-5.333, -1.256, -13.838], [-1.965, -4.273, -12.592], [-4.483, -5.791, -12.589], [-1.958, -1.256, -12.582], [-7.036, -7.286, -12.546], [-4.517, -2.778, -12.546], [-6.206, -5.791, -11.472], [-3.686, -4.268, -11.473], [-3.724, -1.254, -11.405], [-1.208, -2.764, -11.227], [-3.728, -7.292, -11.223], [-5.094, -1.263, -9.864], [-2.458, -1.264, -9.836], [-5.052, -4.224, -9.716], [-2.536, -5.843, -9.708], [-2.497, -4.195, -9.678], [-5.026, -5.871, -9.668], [-3.775, -1.255, -9.016], [-1.253, -1.266, -8.973], [-3.773, -3.866, -8.885], [-6.299, -6.202, -8.879], [-6.287, -3.871, -8.872], [-3.776, -6.199, -8.875], [-6.3, -7.53, -8.079], [-3.782, -2.537, -8.08], [-1.268, -2.55, -8.035], [-3.773, -7.525, -8.044], [-6.298, -5.04, -7.885], [-3.774, -5.029, -7.886], [-5.038, -2.528, -7.159], [-2.517, -7.541, -7.154], [-2.522, 0.007, -7.157], [-2.529, -2.529, -7.149], [-5.039, -5.039, -7.045], [-2.517, -5.041, -7.04], [-2.531, -1.261, -6.259], [-5.039, -1.26, -6.266], [-5.036, -6.31, -6.207], [-5.035, -3.764, -6.207], [-2.513, -6.308, -6.2], [-2.524, -3.768, -6.207], [-1.264, -1.252, -5.361], [-3.789, -1.256, -5.355], [-3.776, -6.304, -5.325], [-3.78, -3.764, -5.325], [-6.291, -6.306, -5.322], [-6.297, -3.76, -5.327], [-1.258, 0.001, -4.452], [-3.777, -0.003, -4.448], [-1.26, -2.508, -4.455], [-3.775, -2.514, -4.45], [-3.778, -5.033, -4.444], [-6.294, -5.033, -4.446], [-5.036, -5.036, -3.561], [-5.036, -2.518, -3.561], [-2.518, -5.036, -3.561], [-2.518, -2.518, -3.561], [-2.518, 0.0, -3.561], [0.0, 0.0, -3.561], [-5.036, -3.777, -2.67], [-5.036, -1.259, -2.67], [-2.518, -3.777, -2.67], [-2.518, -1.259, -2.67], [-5.036, -6.294, -2.67], [-2.518, -6.294, -2.67], [-3.777, -6.294, -1.78], [-3.777, -3.777, -1.78], [-6.294, -6.294, -1.78], [-6.294, -3.777, -1.78], [-1.259, -1.259, -1.78], [-3.777, -1.259, -1.78], [-3.777, -5.036, -0.89], [-3.777, -2.518, -0.89], [-6.294, -5.036, -0.89], [-1.259, -2.518, -0.89], [-1.259, 0.0, -0.89], [-3.777, 0.0, -0.89], [-2.518, -7.553, 0.0], [-2.518, -5.036, 0.0], [-5.036, -7.553, 0.0], [-5.036, -5.036, 0.0], [-5.036, -2.518, 0.0], [-2.518, -2.518, 0.0], [-2.518, -6.294, 0.89], [-2.518, -3.777, 0.89], [-5.036, -6.294, 0.89], [-5.036, -3.777, 0.89], [-5.036, -1.259, 0.89], [-2.518, -1.259, 0.89], [-3.777, -1.259, 1.78], [-6.294, -6.294, 1.78], [-1.259, -1.259, 1.78], [-3.777, -6.294, 1.78], [-3.777, -3.777, 1.78], [-1.259, -3.777, 1.78], [-6.294, -7.553, 2.67], [-6.294, -5.036, 2.67], [-3.777, -7.553, 2.67], [-3.777, -5.036, 2.67], [-3.777, -2.518, 2.67], [-1.259, -2.518, 2.67], [-2.518, -2.518, 3.561], [-5.036, -7.553, 3.561], [-5.036, -2.518, 3.561], [-2.518, -7.553, 3.561], [-2.518, -5.036, 3.561], [-5.036, -5.036, 3.561], [-2.515, -1.273, 4.433], [-2.519, -6.279, 4.436], [-5.03, -1.273, 4.436], [-5.038, -6.282, 4.435], [-2.513, -3.777, 4.474], [-5.034, -3.778, 4.471], [-3.774, -1.272, 5.324], [-6.295, -6.285, 5.316], [-1.257, -1.276, 5.317], [-3.778, -6.287, 5.316], [-3.777, -3.772, 5.373], [-6.289, -3.785, 5.373], [-3.776, -7.559, 6.155], [-3.781, -0.002, 6.16], [-6.295, -5.052, 6.273], [-3.782, -2.508, 6.271], [-3.782, -5.044, 6.263], [-1.253, -2.513, 6.259], [-0.004, -0.009, 6.999], [-5.035, -7.545, 6.997], [-2.509, -2.492, 7.149], [-2.521, -5.068, 7.156], [-5.037, -5.067, 7.19], [-5.046, -2.492, 7.188], [-2.517, -1.162, 7.984], [-2.522, -6.397, 7.986], [-5.039, -6.387, 7.996], [-5.038, -1.171, 7.997], [-2.507, -3.778, 8.084], [-5.035, -3.778, 8.12], [-3.766, -0.84, 8.785], [-3.769, -6.716, 8.786], [-1.277, -0.807, 8.823], [-6.313, -6.75, 8.821], [-3.714, -3.776, 8.945], [-1.316, -3.782, 8.978], [-2.464, -2.267, 10.338], [-2.465, -5.291, 10.337], [-4.98, -3.782, 10.516], [-4.941, -0.765, 10.587], [-4.941, -6.798, 10.584], [-5.774, -2.26, 11.66], [-5.774, -5.305, 11.658], [-3.216, -3.784, 11.697], [-3.222, -0.767, 11.704], [-3.223, -6.8, 11.705], [-1.552, -3.782, 12.95], [-4.053, -2.285, 12.953], [-4.053, -5.28, 12.953], [-6.582, -6.797, 12.987], [-1.547, -0.768, 12.988], [-4.893, -0.764, 14.303], [-4.894, -6.805, 14.303], [-2.38, -5.293, 14.291], [-4.895, -3.784, 14.289], [-2.38, -2.275, 14.291], [-3.204, -0.765, 15.438], [-3.204, -6.801, 15.437], [-5.722, -5.291, 15.427], [-3.204, -3.783, 15.426], [-5.721, -2.275, 15.427], [-4.027, -2.29, 17.498], [-1.494, -0.769, 17.499], [-6.531, -6.798, 17.498], [-4.026, -5.278, 17.498], [-1.502, -3.784, 17.498], [-3.206, -0.763, 19.557], [-3.206, -6.798, 19.557], [-5.723, -5.288, 19.568], [-3.206, -3.78, 19.568], [-5.723, -2.272, 19.568], [-4.894, -0.762, 20.692], [-4.894, -6.802, 20.692], [-2.38, -5.29, 20.704], [-4.895, -3.782, 20.706], [-2.38, -2.273, 20.704]]}, "structure_relaxed_in_r2scan": {"lattice_angstrom": [[-5.035, 0.0, 0.0], [-2.518, -7.553, 0.0], [-1.262, -2.516, 35.854]], "species": ["Ti", "Ti", "Ti", "Ti", "Ti", "C", "C", "C", "C", "C", "Ti", "Ti", "Ti", "Ti", "Ti", "C", "C", "C", "C", "C", "C", "C", "C", "C", "C", "C", "C", "C", "C", "C", "C", "C", "C", "C", "C", "C", "C", "C", "C", "C", "C", "C", "C", "C", "C", "C", "C", "C", "C", "C", "C", "C", "C", "C", "C", "C", "C", "C", "C", "C", "C", "C", "C", "C", "C", "C", "C", "C", "C", "C", "C", "C", "C", "C", "C", "C", "C", "C", "C", "C", "C", "C", "C", "C", "C", "C", "C", "C", "C", "C", "C", "C", "C", "C", "C", "C", "C", "C", "C", "C", "C", "C", "C", "C", "C", "C", "C", "C", "C", "C", "C", "C", "C", "C", "C", "C", "C", "C", "C", "C", "C", "C", "C", "C", "C", "C", "C", "C", "C", "C", "C", "C", "C", "C", "C", "C", "C", "C", "C", "C", "C", "C", "C", "C", "C", "C", "C", "Ti", "Ti", "Ti", "Ti", "Ti", "C", "C", "C", "C", "C", "Ti", "Ti", "Ti", "Ti", "Ti", "C", "C", "C", "C", "C", "Ti", "Ti", "Ti", "Ti", "Ti", "Si", "Si", "Si", "Si", "Si", "Ti", "Ti", "Ti", "Ti", "Ti", "C", "C", "C", "C", "C"], "cartesian_positions_angstrom": [[-2.773, -5.803, -13.88], [-5.292, -4.277, -13.879], [-2.767, -2.76, -13.845], [-5.283, -7.318, -13.848], [-5.298, -1.262, -13.852], [-1.936, -4.273, -12.599], [-4.453, -5.807, -12.6], [-1.918, -1.265, -12.579], [-6.994, -7.288, -12.544], [-4.475, -2.791, -12.541], [-6.152, -5.778, -11.475], [-3.636, -4.299, -11.475], [-3.686, -1.261, -11.415], [-1.161, -2.772, -11.271], [-3.676, -7.306, -11.274], [-5.086, -1.257, -9.887], [-2.464, -1.26, -9.842], [-5.054, -4.22, -9.726], [-2.536, -5.858, -9.727], [-2.502, -4.174, -9.682], [-5.02, -5.893, -9.681], [-3.774, -1.257, -9.026], [-1.252, -1.259, -8.969], [-3.776, -3.866, -8.886], [-6.294, -6.207, -8.887], [-6.291, -3.87, -8.868], [-3.772, -6.203, -8.868], [-6.303, -7.532, -8.083], [-3.786, -2.538, -8.087], [-1.257, -2.544, -8.05], [-3.769, -7.529, -8.048], [-6.296, -5.042, -7.896], [-3.776, -5.032, -7.897], [-5.036, -2.532, -7.159], [-2.516, -7.542, -7.153], [-2.519, 0.01, -7.165], [-2.524, -2.532, -7.165], [-5.036, -5.038, -7.053], [-2.519, -5.033, -7.05], [-2.525, -1.26, -6.276], [-5.035, -1.262, -6.27], [-5.039, -6.307, -6.214], [-5.035, -3.77, -6.21], [-2.516, -6.302, -6.208], [-2.52, -3.765, -6.21], [-1.263, -1.258, -5.37], [-3.778, -1.26, -5.366], [-3.78, -6.312, -5.33], [-3.778, -3.763, -5.328], [-6.293, -6.308, -5.328], [-6.295, -3.758, -5.328], [-1.259, -0.009, -4.452], [-3.776, -0.008, -4.451], [-1.259, -2.507, -4.452], [-3.777, -2.511, -4.451], [-3.776, -5.037, -4.449], [-6.295, -5.034, -4.449], [-5.036, -5.036, -3.561], [-5.036, -2.518, -3.561], [-2.518, -5.036, -3.561], [-2.518, -2.518, -3.561], [-2.518, 0.0, -3.561], [0.0, 0.0, -3.561], [-5.036, -3.777, -2.67], [-5.036, -1.259, -2.67], [-2.518, -3.777, -2.67], [-2.518, -1.259, -2.67], [-5.036, -6.294, -2.67], [-2.518, -6.294, -2.67], [-3.777, -6.294, -1.78], [-3.777, -3.777, -1.78], [-6.294, -6.294, -1.78], [-6.294, -3.777, -1.78], [-1.259, -1.259, -1.78], [-3.777, -1.259, -1.78], [-3.777, -5.036, -0.89], [-3.777, -2.518, -0.89], [-6.294, -5.036, -0.89], [-1.259, -2.518, -0.89], [-1.259, 0.0, -0.89], [-3.777, 0.0, -0.89], [-2.518, -7.553, 0.0], [-2.518, -5.036, 0.0], [-5.036, -7.553, 0.0], [-5.036, -5.036, 0.0], [-5.036, -2.518, 0.0], [-2.518, -2.518, 0.0], [-2.518, -6.294, 0.89], [-2.518, -3.777, 0.89], [-5.036, -6.294, 0.89], [-5.036, -3.777, 0.89], [-5.036, -1.259, 0.89], [-2.518, -1.259, 0.89], [-3.777, -1.259, 1.78], [-6.294, -6.294, 1.78], [-1.259, -1.259, 1.78], [-3.777, -6.294, 1.78], [-3.777, -3.777, 1.78], [-1.259, -3.777, 1.78], [-6.294, -7.553, 2.67], [-6.294, -5.036, 2.67], [-3.777, -7.553, 2.67], [-3.777, -5.036, 2.67], [-3.777, -2.518, 2.67], [-1.259, -2.518, 2.67], [-2.518, -2.518, 3.561], [-5.036, -7.553, 3.561], [-5.036, -2.518, 3.561], [-2.518, -7.553, 3.561], [-2.518, -5.036, 3.561], [-5.036, -5.036, 3.561], [-2.518, -1.272, 4.442], [-2.517, -6.281, 4.442], [-5.033, -1.271, 4.441], [-5.035, -6.283, 4.44], [-2.516, -3.777, 4.473], [-5.034, -3.776, 4.472], [-3.777, -1.272, 5.325], [-6.291, -6.282, 5.323], [-1.256, -1.27, 5.321], [-3.778, -6.281, 5.322], [-3.779, -3.775, 5.38], [-6.29, -3.78, 5.377], [-3.776, -7.551, 6.159], [-3.776, -0.0, 6.16], [-6.294, -5.046, 6.272], [-3.779, -2.508, 6.276], [-3.779, -5.045, 6.272], [-1.256, -2.51, 6.266], [-0.0, -0.005, 7.006], [-5.034, -7.55, 7.005], [-2.512, -2.491, 7.158], [-2.515, -5.061, 7.161], [-5.04, -5.058, 7.197], [-5.043, -2.496, 7.197], [-2.514, -1.166, 7.978], [-2.515, -6.388, 7.979], [-5.036, -6.386, 7.997], [-5.037, -1.169, 7.997], [-2.512, -3.775, 8.078], [-5.034, -3.777, 8.136], [-3.762, -0.857, 8.791], [-3.761, -6.692, 8.793], [-1.279, -0.822, 8.838], [-6.314, -6.738, 8.837], [-3.724, -3.778, 8.951], [-1.312, -3.774, 8.996], [-2.42, -2.269, 10.383], [-2.422, -5.288, 10.381], [-4.946, -3.777, 10.525], [-4.896, -0.741, 10.586], [-4.898, -6.815, 10.585], [-5.737, -2.251, 11.654], [-5.736, -5.307, 11.652], [-3.179, -3.781, 11.689], [-3.196, -0.769, 11.71], [-3.197, -6.789, 11.709], [-1.524, -3.778, 12.962], [-4.027, -2.281, 12.958], [-4.028, -5.276, 12.956], [-6.553, -6.793, 12.99], [-1.516, -0.766, 12.99], [-4.867, -0.758, 14.286], [-4.866, -6.8, 14.287], [-2.352, -5.291, 14.263], [-4.869, -3.78, 14.266], [-2.353, -2.27, 14.264], [-3.177, -0.765, 15.425], [-3.18, -6.796, 15.424], [-5.697, -5.286, 15.413], [-3.178, -3.78, 15.422], [-5.697, -2.275, 15.413], [-3.994, -2.3, 17.482], [-1.482, -0.758, 17.482], [-6.496, -6.801, 17.482], [-4.008, -5.272, 17.482], [-1.48, -3.777, 17.482], [-3.177, -0.765, 19.54], [-3.18, -6.796, 19.54], [-5.697, -5.286, 19.551], [-3.178, -3.78, 19.542], [-5.697, -2.275, 19.551], [-4.867, -0.758, 20.678], [-4.867, -6.8, 20.678], [-2.353, -5.291, 20.701], [-4.869, -3.78, 20.698], [-2.354, -2.27, 20.7]]}}], "notes_on_the_results": {"notes": ["the search could add or remove atoms at the chemical potentials given, as if from a reservoir, and the interface energy includes what that gained; had the two crystals been their only source, with pure elements left over, the same cells would give 3.39 J/m², or less if those elements reacted in turn"]}, "run_times": ["structure search with the learned potential PET-MAD, 2 runs (187 to 221 atoms): 1,431 to 1,738 s each on 16 vCPUs (AMD EPYC).", "r²SCAN relaxation in our DFT code (187 atoms): 646 s on 16 vCPUs (Intel Xeon).", "r²SCAN single point in our DFT code (187 atoms): 502 s on 16 vCPUs (Intel Xeon)."]}